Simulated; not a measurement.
{"formula": "TiTaO4", "space_group": "I4_1md", "property": "quasiparticle band gap", "method": {"name": "G₀W₀ from HSE06, without phonons or spin–orbit coupling, but for the values that name the coupling", "program": "VASP 6.6.1", "known_error": "In our tests on 15 magnetic insulators of 3d metals, G₀W₀ from HSE06 was within 0.45 eV of the measured gap, mostly an optical one, in five of divalent manganese, and 0.8 to 1.8 eV too wide in the others, but in one more, which r²SCAN leaves nearly without a gap, it was 1.1 eV too narrow."}, "notes": ["The d orbitals of Ti are filled as in the ground state, but neither HSE06 nor G₀W₀ has a U.", "Whether the gap is direct is judged in the zone of the magnetic cell, which is twice as large as the crystal's primitive cell and folds its bands.", "HSE06 can hold up moments and open a false gap in a compound that is really a metal, as many with one d electron or a mixed valence are.", "VASP gives the quasiparticle levels, in the ground state's magnetic order, and our own scripts extrapolate them in k-points and basis and interpolate them between k-points.", "The remaining notes are on the crystal's structure and ground state.", "r²SCAN+U can choose the wrong magnetic order, or give one to a crystal that really has none.", "A U can give moments to a compound with one d electron that really has none, as it does the metal SrVO₃, and VO₂, whose ions really pair."], "caution": "Some of these results are doubtful; see the notes after them.", "values": {"band_gap_eV": 2.42, "gap_type": "direct, or nearly so", "least_direct_gap_eV": 2.42, "numerical_error_eV": 0.17, "band_gap_with_spin_orbit_eV": 2.35, "band_gap_in_HSE06_eV": 2.07, "quasiparticle_weight_at_valence_top": 0.74, "quasiparticle_weight_at_conduction_bottom": 0.8}, "structure": {"cell": {"a": 6.654, "c": 6.193}, "sites": [["Ti", "4a", 0, 0, 0], ["Ta", "4a", 0, 0, 0.4888], ["O", "8b", 0, 0.198, 0.7374], ["O", "8b", 0, 0.2017, 0.2633]], "relaxed_in": "r²SCAN+U (U = 1.4 eV on Ti)", "starting_structure": "a calculated one from the Materials Project"}, "ground_state": {"method": "r²SCAN+U", "program": "our DFT code", "energy_above_hull_meV_per_atom": 0, "band_gap_eV": 1.26, "band_gap_with_spin_orbit_eV": 1.22, "magnetic_order": "antiferromagnetic"}, "notes_on_the_results": {"notes": ["Other k-points, in another valley or along a flat band, lie so near an edge in energy that whether the gap is direct is too close to tell.", "By their charge within the atoms' spheres, the states at the top are 73% Ti d and 10% O p, and those at the bottom 42% Ta d and 30% Ti d. In these runs HSE06's own gap is 2.07 eV. The electrons' permittivity ε∞, in the RPA on HSE06's orbitals, is 4.5 on the finest mesh. The quasiparticles' weights Z are 0.74 at the top and 0.80 at the bottom.", "Convergence: meshes of 3 and 8 k-points, with the screening and the empty bands cut off at 100 eV, put the two edge states 2.28 eV apart. Extrapolating the mesh changes that by 0.00 eV, and extrapolating the basis by +0.14 eV. These steps are numerical, and only their sum is G₀W₀'s gap. The basis's effect was found by G₀W₀ from r²SCAN+U on a coarse mesh, in the chemical cell with parallel spins, with cutoffs of up to 390 eV, and carried to these states by a fit on their orbitals. The gap's numerical error is about ±0.17 eV, mostly from the basis.", "With spin–orbit coupling and the spins along c, the gap is 2.35 eV. The shifts are those of like states in PBEsol+U, at the edges' k-points and others near them in energy. They are found in a fixed potential, so any reordering of the d orbitals is left out. Self-consistent r²SCAN+U was tried first, but didn't finish, or didn't reach this state or find its like levels."]}, "run_times": {"this_property": ["Our DFT code, r²SCAN+U single point with band energies (24 atoms, 128 k-points, bands at 1 k-point, spin-polarised): 24 s on 16 vCPUs (AMD EPYC)."]}}